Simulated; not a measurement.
{"formula": "SrYSn6", "space_group": "P4/mmm", "property": "electric field gradients and quadrupole couplings", "method": {"name": "r²SCAN", "program": "dft", "known_error": "In our tests on 74 crystals, 83 quadrupole couplings of various elements lay typically 10% from the measured ones, and within 25% four times in five, though small ones can be far off."}, "notes": ["The gradients are for atoms at rest. Vzz is the tensor's principal value of largest size. A coupling is the size of eQVzz/h, for the isotope's tabulated quadrupole moment Q (Stone, IAEA, INDC(NDS)-0833, 2021). A site's number counts its element's sites in the structure's order.", "Spin–orbit coupling is left out, which can move the gradients at and beside Sn. In our tests it moved some heavy elements' by next to nothing, and Bi's in Bi₂Se₃ by over half.", "The remaining notes are on the crystal's structure and ground state.", "r²SCAN puts grey tin, the reference for Sn, about 0.1 eV per atom too far below white tin, the metal (against the real difference in Mehl et al., arXiv:2010.07168). So a metal's formation energy can be about 0.1 eV too high for each Sn atom, as our fit to measured intermetallics also finds, with a wide scatter. That changes its energy above the hull only where elemental Sn is a competing phase."], "caution": "Some of these results are doubtful; see the notes after them.", "values": {"sites": {"Sr": {"Vzz_1e21_V_per_m2": 1.32, "asymmetry": 0.0, "Vzz_axis": "along c", "isotope": "87Sr", "quadrupole_coupling_size_MHz": 9.72, "highest_NQR_line_MHz": 1.62}, "Y": {"Vzz_1e21_V_per_m2": -1.83, "asymmetry": 0.0}, "Sn1": {"Vzz_1e21_V_per_m2": 16.0, "asymmetry": 0.0}, "Sn2": {"Vzz_1e21_V_per_m2": 12.9, "asymmetry": 0.0}, "Sn3": {"Vzz_1e21_V_per_m2": 15.6, "asymmetry": 0.01}}}, "structure": {"cell": {"a": 4.788, "c": 9.436}, "sites": [["Sr", "1a", 0, 0, 0], ["Y", "1b", 0, 0, 0.5], ["Sn", "1c", 0.5, 0.5, 0], ["Sn", "1d", 0.5, 0.5, 0.5], ["Sn", "4i", 0, 0.5, 0.2574]], "relaxed_in": "r²SCAN", "starting_structure": "a calculated one from the Alexandria database"}, "ground_state": {"method": "r²SCAN", "program": "dft", "energy_above_hull_meV_per_atom": 72, "magnetic_order": "none"}, "notes_on_the_results": {"notes": ["At Y, Sn1, Sn2 and Sn3, a coarser mesh of k-points may change the gradient by up to a quarter, or by 0.04 × 10²¹ V/m² where it is small."]}, "run_times": {"this_property": ["r²SCAN single point with electric field gradients (8 atoms, 1,728 k-points): 7 s on 16 vCPUs (AMD EPYC).", "r²SCAN single point with electric field gradients (8 atoms, 968 k-points): 25 s on 4 vCPUs (AMD EPYC).", "Together these used 3.5 vCPU-minutes."]}}